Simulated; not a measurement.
{"formula": "ScInS2", "space_group": "R-3m", "property": "point defect", "of": {"defect": "S vacancy"}, "method": {"name": "r²SCAN supercell at one k-point, searched from several starting structures in PBEsol, corrected for its size, and set against HSE06's band edges", "program": "VASP 6.6.1, with our DFT code for the band edges and the permittivity, and pydefect 0.10.1 for the correction", "known_error": "Seven anion vacancies' levels were 0.6 eV from measured ones on average; formation energies were 0.5 eV off for Schottky and Frenkel pairs, nearly all in halides, and a like calculation of neutral oxygen vacancies was 0.8 eV off."}, "notes": ["Charges from +2 to 0 were calculated, in a supercell of 48 atoms whose images lie 10.8 Å apart. There, at one mean-value k-point, away from Γ, VASP relaxed six defect structures with PBEsol, and then, with r²SCAN, the best at each charge that the defect held. A relaxation stops, often at its first step in the second functional, once it is predicted to gain under 4 meV more in the first or 8 meV in the second, and that gain is counted. One that runs out of steps may have up to 50 meV left. The size correction (after Kumagai and Oba) uses a static permittivity of 44 to 119 by axis."], "caution": "Some of these results are doubtful; see the notes after them.", "values": {"host_band_gap_eV": 0.83, "stable_charges": null, "transition_levels": [{"charges": "+2/0", "above_valence_band_eV": 0.59, "below_conduction_band_eV": 0.24}], "formation_energy_with_fermi_level_at_valence_band_top_eV": {"+2": 0.99, "0": 2.17}, "formation_energy_with_fermi_level_in_mid_gap_eV": 1.82, "growth_for_these_energies": {"favours_the_defect": "most", "chemical_potentials_from_elements_at_0_K_eV": {"S": -1.41}, "in_equilibrium_with": ["the phases into which the crystal would decompose, in its place", "elemental In", "solid InS (structure by analogy)"]}}, "structure": {"cell": {"a": 3.753, "c": 22.289}, "sites": [["Sc", "3a", 0, 0, 0], ["In", "3b", 0, 0, 0.5], ["S", "6c", 0, 0, 0.2691]], "relaxed_in": "r²SCAN", "starting_structure": "a calculated one from the Alexandria database"}, "ground_state": {"method": "r²SCAN", "program": "our DFT code", "energy_above_hull_meV_per_atom": 49, "magnetic_order": "none"}, "notes_on_the_results": {"notes": ["Aligned by the mean electrostatic potential, HSE06's valence-band top lies 0.18 eV below r²SCAN's, and its conduction-band bottom 0.04 eV above r²SCAN's, whose gap is 0.62 eV with the supercell's settings. Unless it is said below, a deep level stays put while those edges move, so its depth changes by that edge's shift.", "The level (+2/0) takes more than one electron at once (negative U), and there the charge +1 lies 0.23 eV higher by a hydrogen-like estimate.", "At a charge of +2, its 3 nearest Sc (at first 2.60 Å away) move about 0.3 Å outwards, and its 3 nearest In (at first 3.15 Å away) move about 0.25 Å outwards. At a charge of 0, its 3 nearest Sc (at first 2.60 Å away) move about 0.2 Å outwards, and its 3 nearest In (at first 3.15 Å away) move about 0.15 Å inwards.", "These energies put the crystal 49 meV per atom above its competing phases of other formulas, so it is taken as level with them, which narrows the chemical potentials' range or fixes them.", "No run was made at a negative charge, since the search stops where PBEsol shows no level of the defect's own for more electrons, so such a state isn't ruled out.", "A separate search, for the crystal's doping limits, found this defect lower, with a formation energy at the valence-band top of 3.63 eV at a charge of −2. So which charges are stable isn't settled, nor is any level or energy that this undercuts. With the Fermi level at the conduction-band bottom, In on S's site and a distant vacancy of In together cost 1.6 eV less, so there this vacancy may turn into such a pair.", "These numbers aren't settled, and are only for information. The charges that came out stable are +2 and 0.", "The remaining notes are on the crystal's structure and ground state.", "Another structure of this formula, one built by analogy with a form of TlScS₂, in space group P6_3/mmc, lies 7 meV per atom below the crystal.", "At its size, the gap in r²SCAN is typically 20 to 40% too narrow, by our tests, and can be under half the real one."]}, "run_times": {"this_property": ["Our DFT code, r²SCAN single point, 2 runs (4 atoms): 4 s (100 k-points) and 4 s (400 k-points) on 4 vCPUs (Intel Xeon).", "Our DFT code, HSE06 single point with band energies (4 atoms, 196 k-points, bands at 2 k-points): 23 s on 16 vCPUs (Intel Xeon).", "Our DFT code, r²SCAN single point with band energies (4 atoms, 256 k-points, bands at 4 k-points): 4 s on 4 vCPUs (Intel Xeon).", "Our DFT code, r²SCAN DFPT Γ-point phonons, permittivity and Born charges with their ground state (4 atoms, 196 k-points, further k-points of its own for the field's response): 45 s on 4 vCPUs (Intel Xeon).", "Our DFT code, r²SCAN DFPT Γ-point phonons with their ground state (4 atoms, 722 k-points): 26 s on 16 vCPUs (Intel Xeon).", "pydefect, finite-size charge corrections, 5 runs: 2 to 5 s each on 4 vCPUs (Intel Xeon), summing to 15 s.", "Its runs, timed or not, include those on the perfect crystal, and any on an element, but not those behind its hull of competing phases."]}}